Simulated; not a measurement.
{"material": "Pt(111) on Si-ended Ti₃SiC₂(0001) (312 MAX structure)", "family": "metal films on ceramics with which they would react", "design": {"metal": "Pt(111)", "substrate": "Ti3SiC2(0001):Si"}, "interface": "Pt(111) on Si-ended Ti₃SiC₂(0001) (312 MAX structure)", "metal_structure": "fcc", "model": "A clean film on a clean face, at 0 K. It is strained to a common cell with at least six of its atoms to a layer, and never to a smaller one or a multiple of that, even where the two lattices match, so it usually meets the face at many different sites. The work of adhesion is the work to part them, or twice the metal's surface energy if that is less. The contact angle follows from it by the Young–Dupré equation.", "method": "r²SCAN+rVV10 with PAW at 450 eV, in the DFT code. The learned potential PET-MAD searched for the face's reconstruction and the film's placing, and DFT relaxed the lowest that it found, with the ceramic's lower half held and the film's outer layers rigid. There is no dipole correction. Each material's crystal and surface energy, and an insulator's band edges, were calculated once beforehand, and aren't among this design's timed runs.", "check_against_measurements": {"summary": "This method failed its check. On 45 pairs that would react, changes in the work of adhesion were 1.3 J/m² from those of liquid drops, mostly read at second hand, where 0.45 was allowed and predicting none gives 0.94. Under half of the large changes had the right sign. The drops' works were divided by 0.78, for temperature. A real drop lies on the products of its reaction, while this film lies on the unreacted crystal. The angle was not scored, and the height and any barrier are unchecked.", "properties": {}}, "warnings": ["This face's ending names its highest atoms, or an ionic crystal's highest cation, which needn't make up its whole outer plane."], "caution": "Some of these results are doubtful; see the notes after them.", "work_of_adhesion_J_per_m2": 4.2, "work_to_part_J_per_m2": 4.9, "work_to_part_before_sides_relax_J_per_m2": 6.06, "work_to_part_by_PET_MAD_J_per_m2": 4.66, "given_back_as_sides_relax_J_per_m2": {"film": 0.74, "ceramic": 0.42}, "contact_angle_degrees": 0, "metal_surface_energy_J_per_m2": 2.1, "ceramic_surface_energy_mean_of_both_faces_J_per_m2": 3.21, "first_layer_above_highest_ceramic_atom_angstrom": 1.69, "first_layer_to_nearest_ceramic_atom": {"Pt–Ti": {"least_angstrom": 3.29, "mean_angstrom": 4.09, "film_atoms": 9, "film_atoms_near_the_least": 3, "near_means_within_angstrom": 0.35}, "Pt–C": {"least_angstrom": 4.63, "mean_angstrom": 5.16, "film_atoms": 9, "film_atoms_near_the_least": 3, "near_means_within_angstrom": 0.35}, "Pt–Si": {"least_angstrom": 2.29, "mean_angstrom": 2.34, "film_atoms": 9, "film_atoms_near_the_least": 9, "near_means_within_angstrom": 0.35}}, "in_the_top_angstrom_of_a_cell_of_the_bare_face": "1 Si", "area_angstrom2": 56.8, "film_principal_strains": [-0.0273, -0.0273], "angle_as_laid_between_film_shortest_in_plane_bond_and_face_shortest_repeat_degrees": 19.1, "k_mesh": [4, 4, 1], "crystals": ["Ti₃SiC₂ is indexed in P63/mmc, with a = 3.062 Å, c = 17.650 Å, as DFT relaxed it. It started from the Crystallography Open Database's entry 9009647, which PET-MAD relaxed first."], "structure_relaxed_by_PET_MAD": {"cell_angstrom": [[1.531, -7.954, 0.0], [7.654, -2.651, 0.0], [0.0, 0.0, 35.789]], "elements": ["Ti", "Ti", "Ti", "Ti", "Ti", "Ti", "Ti", "C", "C", "C", "C", "C", "C", "C", "Ti", "Ti", "Ti", "Ti", "Ti", "Ti", "Ti", "C", "C", "C", "C", "C", "C", "C", "Ti", "Ti", "Ti", "Ti", "Ti", "Ti", "Ti", "Si", "Si", "Si", "Si", "Si", "Si", "Si", "Ti", "Ti", "Ti", "Ti", "Ti", "Ti", "Ti", "C", "C", "C", "C", "C", "C", "C", "Ti", "Ti", "Ti", "Ti", "Ti", "Ti", "Ti", "C", "C", "C", "C", "C", "C", "C", "Ti", "Ti", "Ti", "Ti", "Ti", "Ti", "Ti", "Si", "Si", "Si", "Si", "Si", "Si", "Si", "Pt", "Pt", "Pt", "Pt", "Pt", "Pt", "Pt", "Pt", "Pt", "Pt", "Pt", "Pt", "Pt", "Pt", "Pt", "Pt", "Pt", "Pt", "Pt", "Pt", "Pt", "Pt", "Pt", "Pt", "Pt", "Pt", "Pt", "Pt", "Pt", "Pt", "Pt", "Pt", "Pt", "Pt", "Pt", "Pt"], "positions_angstrom": [[4.593, -6.186, 5.5], [1.532, -6.186, 5.5], [3.063, -3.534, 5.5], [7.655, -6.186, 5.5], [1.532, -0.883, 5.5], [6.124, -3.534, 5.5], [6.124, -8.837, 5.5], [6.124, -7.069, 6.531], [3.062, -7.069, 6.531], [4.593, -4.418, 6.531], [1.532, -4.418, 6.531], [3.062, -1.767, 6.531], [7.655, -4.418, 6.531], [7.655, -9.721, 6.531], [7.655, -7.953, 7.865], [4.593, -7.953, 7.865], [6.124, -5.302, 7.865], [3.062, -5.302, 7.865], [4.593, -2.651, 7.865], [1.532, -2.651, 7.865], [1.532, -7.953, 7.865], [4.593, -6.186, 9.128], [1.531, -6.186, 9.128], [3.062, -3.534, 9.128], [7.654, -6.186, 9.128], [1.531, -0.883, 9.128], [6.124, -3.534, 9.128], [6.124, -8.837, 9.128], [6.123, -7.07, 10.231], [3.062, -7.07, 10.231], [4.592, -4.418, 10.231], [1.531, -4.418, 10.231], [3.062, -1.767, 10.231], [7.654, -4.418, 10.231], [7.654, -9.721, 10.231], [7.654, -7.954, 12.272], [4.592, -7.954, 12.272], [6.123, -5.303, 12.272], [3.062, -5.303, 12.272], [4.592, -2.651, 12.272], [1.531, -2.651, 12.272], [0.0, 0.0, 12.272], [6.126, -7.068, 14.304], [3.065, -7.069, 14.305], [4.596, -4.418, 14.305], [1.535, -4.418, 14.305], [3.065, -1.768, 14.304], [7.658, -4.418, 14.307], [7.659, -9.72, 14.304], [4.598, -6.186, 15.414], [1.536, -6.19, 15.414], [3.063, -3.536, 15.414], [7.657, -6.186, 15.413], [1.533, -0.887, 15.413], [6.129, -3.537, 15.413], [6.127, -8.839, 15.41], [7.658, -7.945, 16.704], [4.588, -7.958, 16.704], [6.132, -5.293, 16.726], [3.065, -5.302, 16.698], [4.603, -2.656, 16.704], [1.524, -2.651, 16.727], [1.54, -7.963, 16.726], [6.12, -7.059, 17.99], [3.058, -7.1, 17.991], [4.624, -4.414, 17.99], [1.516, -4.4, 17.99], [3.06, -1.783, 17.99], [7.659, -4.421, 18.066], [7.674, -9.722, 17.989], [4.556, -6.197, 19.082], [1.548, -6.145, 19.084], [3.097, -3.565, 19.084], [7.613, -6.204, 19.152], [1.572, -0.914, 19.152], [6.138, -3.488, 19.149], [6.129, -8.838, 19.072], [7.537, -8.119, 21.121], [4.797, -7.977, 21.122], [5.594, -5.162, 21.139], [3.065, -5.305, 21.35], [4.533, -2.461, 21.126], [1.679, -3.191, 21.143], [9.567, -10.216, 21.142], [7.999, -11.239, 22.46], [5.538, -10.287, 23.374], [10.775, -11.909, 22.435], [7.666, -8.622, 23.377], [5.163, -7.61, 23.379], [10.18, -9.443, 23.321], [8.798, -13.977, 22.444], [6.14, -12.98, 23.315], [11.228, -14.71, 23.325], [9.193, -12.374, 24.863], [6.683, -11.504, 25.638], [11.681, -13.238, 25.668], [8.692, -9.789, 25.666], [6.128, -8.84, 25.718], [11.2, -10.639, 25.644], [9.69, -14.983, 25.645], [7.2, -14.099, 25.663], [12.253, -15.911, 25.685], [10.218, -13.551, 28.023], [7.666, -12.667, 28.023], [5.115, -11.783, 28.023], [9.708, -10.899, 28.023], [7.156, -10.016, 28.023], [4.605, -9.132, 28.023], [9.197, -8.248, 28.023], [6.646, -7.364, 28.023], [4.095, -6.48, 28.023], [8.177, -11.194, 30.289], [5.625, -10.31, 30.289], [10.728, -12.078, 30.289], [7.666, -8.542, 30.289], [5.115, -7.659, 30.289], [10.218, -9.426, 30.289], [8.687, -13.845, 30.289], [6.136, -12.961, 30.289], [11.238, -14.729, 30.289]]}, "structure_relaxed_by_DFT": {"cell_angstrom": [[1.531, -7.954, 0.0], [7.654, -2.651, 0.0], [0.0, 0.0, 35.789]], "elements": ["Ti", "Ti", "Ti", "Ti", "Ti", "Ti", "Ti", "C", "C", "C", "C", "C", "C", "C", "Ti", "Ti", "Ti", "Ti", "Ti", "Ti", "Ti", "C", "C", "C", "C", "C", "C", "C", "Ti", "Ti", "Ti", "Ti", "Ti", "Ti", "Ti", "Si", "Si", "Si", "Si", "Si", "Si", "Si", "Ti", "Ti", "Ti", "Ti", "Ti", "Ti", "Ti", "C", "C", "C", "C", "C", "C", "C", "Ti", "Ti", "Ti", "Ti", "Ti", "Ti", "Ti", "C", "C", "C", "C", "C", "C", "C", "Ti", "Ti", "Ti", "Ti", "Ti", "Ti", "Ti", "Si", "Si", "Si", "Si", "Si", "Si", "Si", "Pt", "Pt", "Pt", "Pt", "Pt", "Pt", "Pt", "Pt", "Pt", "Pt", "Pt", "Pt", "Pt", "Pt", "Pt", "Pt", "Pt", "Pt", "Pt", "Pt", "Pt", "Pt", "Pt", "Pt", "Pt", "Pt", "Pt", "Pt", "Pt", "Pt", "Pt", "Pt", "Pt", "Pt", "Pt", "Pt"], "positions_angstrom": [[4.593, -6.186, 5.5], [1.532, -6.186, 5.5], [3.063, -3.534, 5.5], [7.655, -6.186, 5.5], [1.532, -0.883, 5.5], [6.124, -3.534, 5.5], [6.124, -8.837, 5.5], [6.124, -7.069, 6.531], [3.062, -7.069, 6.531], [4.593, -4.418, 6.531], [1.532, -4.418, 6.531], [3.062, -1.767, 6.531], [7.655, -4.418, 6.531], [7.655, -9.721, 6.531], [7.655, -7.953, 7.865], [4.593, -7.953, 7.865], [6.124, -5.302, 7.865], [3.062, -5.302, 7.865], [4.593, -2.651, 7.865], [1.532, -2.651, 7.865], [1.532, -7.953, 7.865], [4.593, -6.186, 9.128], [1.531, -6.186, 9.128], [3.062, -3.534, 9.128], [7.654, -6.186, 9.128], [1.531, -0.883, 9.128], [6.124, -3.534, 9.128], [6.124, -8.837, 9.128], [6.123, -7.07, 10.231], [3.062, -7.07, 10.231], [4.592, -4.418, 10.231], [1.531, -4.418, 10.231], [3.062, -1.767, 10.231], [7.654, -4.418, 10.231], [7.654, -9.721, 10.231], [7.654, -7.954, 12.272], [4.592, -7.954, 12.272], [6.123, -5.303, 12.272], [3.062, -5.303, 12.272], [4.592, -2.651, 12.272], [1.531, -2.651, 12.272], [0.0, 0.0, 12.272], [6.124, -7.069, 14.297], [3.062, -7.071, 14.298], [4.594, -4.42, 14.298], [1.532, -4.419, 14.297], [3.061, -1.769, 14.296], [7.655, -4.42, 14.303], [7.657, -9.723, 14.297], [4.592, -6.187, 15.407], [1.533, -6.186, 15.407], [3.063, -3.537, 15.407], [7.654, -6.184, 15.408], [1.53, -0.886, 15.408], [6.127, -3.536, 15.408], [6.124, -8.838, 15.401], [7.656, -7.949, 16.675], [4.589, -7.958, 16.675], [6.128, -5.3, 16.693], [3.063, -5.303, 16.673], [4.6, -2.655, 16.675], [1.528, -2.652, 16.692], [1.534, -7.959, 16.693], [6.121, -7.059, 17.956], [3.055, -7.094, 17.954], [4.619, -4.415, 17.954], [1.516, -4.401, 17.953], [3.055, -1.777, 17.955], [7.655, -4.42, 18.042], [7.668, -9.725, 17.957], [4.563, -6.196, 19.046], [1.543, -6.156, 19.046], [3.086, -3.56, 19.046], [7.63, -6.208, 19.106], [1.564, -0.898, 19.106], [6.12, -3.503, 19.108], [6.125, -8.839, 19.021], [7.535, -8.112, 21.059], [4.792, -7.988, 21.061], [5.566, -5.206, 21.106], [3.065, -5.302, 21.312], [4.512, -2.473, 21.057], [1.725, -3.188, 21.104], [9.564, -10.17, 21.105], [7.993, -11.254, 22.376], [5.546, -10.283, 23.323], [10.752, -11.904, 22.394], [7.671, -8.626, 23.319], [5.17, -7.612, 23.32], [10.195, -9.433, 23.296], [8.815, -13.968, 22.392], [6.141, -12.977, 23.296], [11.237, -14.717, 23.29], [9.19, -12.368, 24.795], [6.694, -11.501, 25.578], [11.674, -13.229, 25.594], [8.689, -9.793, 25.599], [6.129, -8.838, 25.654], [11.196, -10.646, 25.576], [9.683, -14.969, 25.572], [7.205, -14.098, 25.595], [12.25, -15.907, 25.642], [10.206, -13.548, 27.924], [7.655, -12.664, 27.924], [5.104, -11.78, 27.924], [9.696, -10.897, 27.924], [7.145, -10.013, 27.924], [4.593, -9.129, 27.924], [9.186, -8.245, 27.924], [6.634, -7.362, 27.924], [4.083, -6.478, 27.924], [8.165, -11.191, 30.191], [5.614, -10.308, 30.191], [10.716, -12.075, 30.191], [7.655, -8.54, 30.191], [5.104, -7.656, 30.191], [10.206, -9.424, 30.191], [8.675, -13.843, 30.191], [6.124, -12.959, 30.191], [11.227, -14.726, 30.191]]}, "work_of_adhesion_is_capped": "The calculated work to part is larger than the metal's own work of cohesion, so the work of adhesion is the latter. The work to part is the interface's, and a margin of under about 0.1 J/m² doesn't settle which would break first.", "notes_on_the_results": {"known_limit": "The work to part is the strained film's, while the metal's surface energy is the unstrained one. The contact angle, the cap on the work of adhesion and any interface energy therefore mix the two, and may be biased where the strain changes the film's area by over 5%, as it does in this cell. The size of that bias wasn't calculated. ", "warnings": ["By PET-MAD's energies of known phases, these two would react, by 0.45 eV an atom. This is their contact before any new phase has grown."]}, "run_times": ["search of a film's placings with PET-MAD (120 atoms): 98 s on 16 vCPUs (AMD EPYC).", "r²SCAN+rVV10 relaxation of a slab, 5 runs (36 to 120 atoms): 58 to 784 s each on 16 vCPUs (Intel Xeon)."]}